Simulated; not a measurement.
{"formula": "C36H34CoN2O6", "space_group": "P-1", "property": "band gap", "method": {"name": "HSE06, without phonons or spin–orbit coupling", "program": "dft", "known_error": "In our tests on 44 magnetic insulators of 3d metals, HSE06 missed the measured gap, mostly an edge of absorption, by 0.7 eV on average, and was usually too wide."}, "notes": ["The least direct gap is taken within one spin.", "Excitations within a partly filled d shell can absorb light far below this gap.", "Coordinates of k are in the reciprocal axes of the conventional cell.", "The remaining notes are on the crystal's structure and ground state.", "r²SCAN+rVV10 can choose the wrong magnetic order, or give one to a crystal that really has none."], "caution": "The crystal's structure or ground state is in some doubt; see the notes after the results.", "values": {"band_gap_eV": 2.65, "gap_type": "between opposite spins", "valence_top_at": "Γ", "conduction_bottom_at": "zone-boundary point k = (0.5, −0.5, 0)", "least_direct_gap_eV": 2.84, "least_direct_gap_at": "zone-boundary point k = (0.5, −0.5, 0)"}, "structure": {"cell": {"a": 6.096, "b": 7.255, "c": 17.201, "alpha": 97.83, "beta": 96.34, "gamma": 95.22}, "sites": [["N", "2i", 0.3936, 0.399, 0.913], ["H", "2i", 0.0253, 0.9052, 0.2561], ["H", "2i", 0.0216, 0.7029, 0.5193], ["H", "2i", 0.0323, 0.3482, 0.2359], ["H", "2i", 0.1492, 0.5662, 0.9471], ["H", "2i", 0.1988, 0.5611, 0.8472], ["H", "2i", 0.1849, 0.7248, 0.6778], ["H", "2i", 0.2276, 0.5406, 0.3586], ["H", "2i", 0.2816, 0.3159, 0.7195], ["H", "2i", 0.2795, 0.4837, 0.0865], ["H", "2i", 0.3322, 0.0269, 0.3629], ["H", "2i", 0.3247, 0.9252, 0.4955], ["H", "2i", 0.3225, 0.7321, 0.1067], ["H", "2i", 0.3258, 0.3331, 0.4639], ["H", "2i", 0.3939, 0.6894, 0.9231], ["H", "2i", 0.4026, 0.1333, 0.9393], ["H", "2i", 0.3782, 0.9107, 0.8019], ["H", "2i", 0.4119, 0.5946, 0.1803], ["Co", "1a", 0, 0, 0], ["C", "2i", 0.0247, 0.8612, 0.3139], ["C", "2i", 0.0195, 0.7487, 0.4619], ["C", "2i", 0.1479, 0.2641, 0.6724], ["C", "2i", 0.1551, 0.3221, 0.5979], ["C", "2i", 0.1962, 0.9306, 0.3741], ["C", "2i", 0.1962, 0.1147, 0.1319], ["C", "2i", 0.1922, 0.8734, 0.448], ["C", "2i", 0.2027, 0.3316, 0.2562], ["C", "2i", 0.2768, 0.5634, 0.9077], ["C", "2i", 0.3132, 0.207, 0.2096], ["C", "2i", 0.302, 0.2511, 0.9397], ["C", "2i", 0.3119, 0.4388, 0.3244], ["C", "2i", 0.3436, 0.4487, 0.5833], ["C", "2i", 0.3567, 0.7083, 0.6969], ["C", "2i", 0.3927, 0.6036, 0.117], ["C", "2i", 0.4118, 0.44, 0.5103], ["C", "2i", 0.4644, 0.5769, 0.652], ["C", "2i", 0.4659, 0.815, 0.7658], ["O", "2i", 0.0093, 0.8719, 0.8843], ["O", "2i", 0.1159, 0.2449, 0.9641], ["O", "2i", 0.3013, 0.031, 0.0805]], "relaxed_in": "r²SCAN+rVV10", "starting_structure": "a measured one from the Crystallography Open Database"}, "ground_state": {"method": "r²SCAN+rVV10", "program": "dft", "energy_above_hull_meV_per_atom": 167, "band_gap_eV": 1.43, "magnetic_order": "ferromagnetic", "kind_of_order_is_decided_in_this_method": false}, "notes_on_the_results": {"notes": ["The valence top is in the minority spin, and the conduction bottom in the other.", "The remaining notes are on the crystal's structure and ground state.", "The magnetic order is undecided, since the lowest states are too close to rank with confidence."]}, "run_times": {"this_property": ["HSE06 single point with band energies (79 atoms, 12 k-points, bands at 6 k-points, spin-polarised): 76 s on 32 vCPUs (AMD EPYC)."]}}